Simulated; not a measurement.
{"formula": "TiCr3Al2C2", "space_group": "P3m1", "property": "surface energy and work function", "of": {"face": "(1 0 -1 0)", "terminations": ["Al (out of Cr2Al), with TiCr (out of TiCrAl) at 0.86 Å and 2 C at 1.69 Å beneath it as cut", "Al (out of TiCrAl), with 2 Cr (out of Cr2Al) at 0.88 Å and 2 C at 1.69 Å beneath it as cut"]}, "method": {"name": "r²SCAN on a slab", "program": "dft", "known_error": "In our r²SCAN tests on four faces of Fe and Ni, work functions were 0.25 to 1.0 eV too low, and Fe's mean surface energy matched measurement; other magnets' are untested."}, "notes": ["The slab was started in the crystal's magnetic order, and no other was tried at the face.", "The surface stress is rough: in our test on one face of a metal, it went from 0.8 to 1.9 N/m with the mesh and the thickness.", "The moments are sizes, for each element's outermost atoms, however deep those lie. Each is within a sphere whose radius is about 0.4 of its atom's shortest bond, so a change in that bond at the face changes the value by that alone.", "The cut isn't flat, but goes round some atoms.", "The slab's two sides differ, so its energy and stress are their means, and any pair of numbers is in the order of the terminations.", "The slab is bare and stoichiometric. A learned potential (PET-OMat) chose its cut and starting positions, from which r²SCAN relaxed it, with its middle held. A reconstruction may have been missed, and no other thickness was tried.", "The remaining notes are on the crystal's structure and ground state.", "r²SCAN puts the magnetic metals Cr, Fe and Co too low in energy beside many of their compounds, so one that has been made can seem unstable, most of all where that element is among its competing phases.", "r²SCAN can give a metal moments that are too large, or that the real one lacks, and can choose the wrong order."], "caution": "The crystal's structure or ground state is in some doubt; see the notes after the results.", "values": {"mean_surface_energy_J_per_m2": 1.95, "work_function_eV": [4.3, 4.39], "mean_tensile_surface_stress_averaged_over_directions_N_per_m": 1.0, "outer_atoms_move_out_from_slab_middle_A": [{"Al": -0.14}, {"Al": -0.17}], "moment_within_spheres_of_topmost_atoms_μB": [{"Cr": 2.04}, {"Cr": {"least": 1.73, "greatest": 2.04}}], "their_moment_within_spheres_in_the_crystal_μB": [{"Cr": 1.08}, {"Cr": 1.39}]}, "structure": {"cell": {"a": 2.902, "c": 13.006}, "sites": [["Ti", "1a", 0, 0, 0], ["Cr", "1a", 0, 0, 0.3355], ["Cr", "1b", "1/3", "2/3", 0.5004], ["Cr", "1b", "1/3", "2/3", 0.8244], ["Al", "1a", 0, 0, 0.6615], ["Al", "1b", "1/3", "2/3", 0.1765], ["C", "1c", "2/3", "1/3", 0.4169], ["C", "1c", "2/3", "1/3", 0.9054]], "relaxed_in": "r²SCAN", "starting_structure": "a calculated one from the Materials Project", "slab": {"atoms": 48, "thickness_A": 15.2, "surface_cell": {"a": 2.89, "b": 13.01, "gamma": 90.0}}}, "ground_state": {"method": "r²SCAN", "program": "dft", "energy_above_hull_meV_per_atom": 96, "magnetic_order": "antiferromagnetic"}, "notes_on_the_results": {"notes": ["The cut breaks 21.3 Cr–Cr (2.74 to 2.91 Å), 10.7 Al–Al (2.91 Å), 8.0 Cr–Al (2.65 to 2.69 Å), 8.0 Cr–C (2.00 to 2.04 Å), 5.3 Ti–Cr (2.83 Å), 5.3 Ti–Ti (2.91 Å), 2.7 Ti–Al (2.84 Å) and 2.7 Ti–C (2.08 Å) bonds per nm², for the two new faces together.", "The remaining notes are on the crystal's structure and ground state.", "In its magnetic order, a distortion strains the crystal by up to 0.6% and shifts atoms by up to 0.03 Å, which is averaged out in the structure that is given."]}, "run_times": {"this_property": ["The learned potential PET-OMat, first guess at the structure, which DFT may not use (16 atoms): 10 s on 4 vCPUs (AMD EPYC).", "The learned potential PET-OMat, screening and relaxations of candidate slabs, 4 runs: from 49 s (at most 96 atoms, 1 face) to 4.0 min (at most 96 atoms, 12 faces) on 16 vCPUs (AMD EPYC), summing to 8.3 min.", "r²SCAN relaxation in a fixed cell, 3 runs (spin-polarised, cell with vacuum): from 49 s (16 atoms, 104 k-points, 5 steps) to 7.5 min (80 atoms, 21 k-points, 6 steps) on 16 vCPUs (Intel Xeon), summing to 14 min.", "r²SCAN single point, 6 runs (spin-polarised): from 67 s (16 atoms, 209 k-points, cell with vacuum) to 9.6 min (80 atoms, 50 k-points, cell with vacuum) on 16 vCPUs, summing to 24 min.", "Together these used 12 vCPU-hours.", "These runs were for 3 cuts of its faces together."]}}